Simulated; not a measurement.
{"formula": "WSi2", "space_group": "I4/mmm", "property": "the elastic constants, and the bulk, shear and Young's moduli", "method": {"name": "small strains, starting from the crystal as relaxed in r²SCAN", "program": "our DFT code", "run_in": "r²SCAN", "as_run": ["Our DFT code strained the relaxed crystal, in r²SCAN."], "in_general": "The cell is strained slightly along each independent direction, its atoms are relaxed, and the elastic constants are read from the stresses, in the ground state's own method and magnetic order. The moduli are Hill's means for a dense polycrystal at 0 K. They say how a perfect crystal gives at first, and nothing of when it yields or breaks. Our DFT code, VASP or ABINIT gives the forces and stresses, and our own scripts fit the constants to them. Outside our DFT code they also relax the atoms, and they correct VASP's stress for its cutoff."}, "notes": ["Our DFT code strained the relaxed crystal, in r²SCAN."], "structure": {"cell": {"a": 3.212, "c": 7.803}, "sites": [["W", "2a", 0, 0, 0], ["Si", "4e", 0, 0, 0.3349]], "relaxed_in": "r²SCAN", "starting_structure": "a measured one from the Crystallography Open Database"}, "values": {"bulk_modulus_in_GPa": 235, "shear_modulus_in_GPa": 208, "Young's_modulus_in_GPa": 482}, "notes_on_the_results": {"notes": ["Elastic constants in GPa (atoms relaxed under strains of about 2%, x along a and y in the plane of a and b): C₁₁ = 452, C₁₂ = 120, C₁₃ = 98.8, C₃₃ = 586, C₄₄ = 220, C₆₆ = 217.", "A polycrystal, by Hill's mean: bulk modulus 235 GPa, shear modulus 208 GPa, Young's modulus 482 GPa, Poisson's ratio 0.16."]}, "run_times": {"this_calculation": ["Our DFT code, r²SCAN relaxation in a fixed cell for the elastic constants, 4 runs (3 atoms, 23×23×23 k-mesh, 3 steps): 19 to 42 s each on 16 vCPUs, summing to 1.9 min."]}}